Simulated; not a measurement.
{"formula": "FePt3", "space_group": "Pm-3m", "property": "thermal expansion", "method": {"name": "the quasi-harmonic approximation to first order (Grüneisen's relation), by finite displacements in r²SCAN", "program": "The DFT code for the forces and stresses, with our own scripts for the phonons and their sums", "known_error": "In our test of r²SCAN on 24 metals, mostly elements, the mean coefficient near 300 K was typically 10% from the measured one, and nine in ten were within 27%."}, "notes": ["The phonons are frozen waves at 6 special wavevectors, in supercells of up to 24 atoms, with the crystal pulled and pushed by up to 0.8%.", "The modes and the stiffness are kept as at 0 K, so above 300 K a real crystal's coefficient usually rises further than these do.", "The full quasi-harmonic approximation, which lets the crystal soften as it swells, is no surer than the first order. Here the full approximation takes each frequency as a straight line in the strain. In our test on seven cubic crystals, a fifth to a third of its rise over the first-order value came from that simplification.", "The listed modes are at the volume of 0 K, and their Grüneisen parameters are for pressure from all sides. A single mode's is less sure than a group's, above all at a low frequency.", "Left out are defects, melting and other changes of phase, and any anharmonicity beyond the modes' shift with strain.", "The spins are held in their order of 0 K at every temperature, so the change of volume as that order is lost, as in Invar, is left out too, as is their heat capacity.", "In our test of r²SCAN on magnetic metals, the mean coefficient was 1% too high for Fe, 18% too high for Co, 19% too low for Ni (against values from memory), and 2.4 times the measured one for Cr, which is near its Néel point.", "A mean coefficient is over the directions, and at one temperature unless a range is named. The bulk moduli are Reuss's bound. Those at 0 and 300 K are the static lattice's at those temperatures' volumes, so they have only the softening that comes from swelling. The modes are grouped by frequency, and their Grüneisen parameters are weighted by heat capacity. Those, the thermal pressures and any compliances are at the volume of 0 K with zero-point motion, and the mean coefficient is the thermal pressure over three times the modulus there.", "Wavevectors q are in the reciprocal axes of the conventional cell.", "The values leave out spin–orbit coupling.", "The remaining notes are on the crystal's structure and ground state.", "A non-collinear magnetic order, of which none was calculated, may be lower.", "r²SCAN can give a metal moments that are too large, or that the real one lacks, and can choose the wrong order."], "caution": "The crystal's structure or ground state is in some doubt; see the notes after the results.", "structure": {"cell": {"a": 3.884}, "sites": [["Fe", "1a", 0, 0, 0], ["Pt", "3c", 0, 0.5, 0.5]], "relaxed_in": "r²SCAN", "starting_structure": "a measured one from the Crystallography Open Database"}, "values": {"mean_linear_expansion_at_300_K_1e-6_per_K": 9.9, "mean_linear_expansion_by_temperature_1e-6_per_K": {"100 K": 7.4, "200 K": 9.4, "300 K": 9.9, "400 K": 10.1, "500 K": 10.2, "700 K": 10.3, "1000 K": 10.4, "1300 K": 10.5}, "mean_linear_expansion_from_300_to_1000_K_1e-6_per_K": 10.2, "fully_quasi_harmonic_expansion_at_300_K_1e-6_per_K": 10.6, "electrons_part_of_expansion_1e-6_per_K": 0.1, "mean_gruneisen_parameter_at_300_K": 2.63, "mean_frequency_by_third_of_the_modes_cm-1": {"lowest": 83, "middle": 137, "highest": 185}, "gruneisen_parameter_by_third_of_the_modes": {"lowest": 2.6, "middle": 2.5, "highest": 2.8}, "part_of_mean_expansion_by_third_of_the_modes_1e-6_per_K": {"lowest": 3.3, "middle": 3.1, "highest": 3.4}, "thermal_pressure_at_300_K_MPa_per_K": 7.3, "zero_point_swelling_percent_of_volume": 0.3, "volume_at_300_K_Å3_per_atom": 14.79, "density_at_300_K_g_per_cm3": 17.99, "static_bulk_modulus_GPa": 249, "bulk_modulus_at_0_K_GPa": 246, "bulk_modulus_at_300_K_GPa": 238, "heat_capacity_at_constant_pressure_at_300_K_J_per_K_mol_atoms": 25.1, "specific_heat_at_300_K_J_per_g_K": 0.156, "electrons_part_of_heat_capacity_J_per_K_mol_atoms": 0.5, "calculated_wavevectors": [{"at": "q = (1/6, 0, 0)", "percent_of_zone": 7.4, "modes_as_cm-1_and_gruneisen_parameter": [[36, 2.4], [36, 2.4], [59, 2.3], [110, 2.9], [110, 2.9], [119, 2.7], [155, 3.1], [155, 3.1], [162, 2.6], [189, 2.76], [189, 2.76], [191, 2.88]]}, {"at": "q = (1/3, 1/6, 0)", "percent_of_zone": 29.6, "modes_as_cm-1_and_gruneisen_parameter": [[63, 2.2], [69, 2.8], [97, 2.9], [106, 2.9], [109, 2.6], [127, 2.7], [151, 2.4], [165, 2.8], [176, 2.8], [178, 2.89], [183, 2.8], [197, 2.56]]}, {"at": "q = (1/3, 1/3, 1/6)", "percent_of_zone": 29.6, "modes_as_cm-1_and_gruneisen_parameter": [[68, 2.2], [78, 2.6], [85, 2.8], [116, 2.7], [117, 2.6], [140, 2.2], [140, 2.7], [146, 2.4], [178, 3.19], [181, 3.2], [188, 2.75], [197, 2.41]]}, {"at": "X", "percent_of_zone": 3.7, "modes_as_cm-1_and_gruneisen_parameter": [[83, 2.6], [83, 2.6], [100, 2.9], [100, 2.9], [112, 3.0], [127, 2.6], [148, 2.4], [163, 3.4], [163, 3.4], [173, 2.51], [173, 2.51], [205, 2.34]]}, {"at": "q = (1/2, 1/3, 0)", "percent_of_zone": 14.8, "modes_as_cm-1_and_gruneisen_parameter": [[68, 2.5], [90, 2.4], [98, 3.1], [104, 3.2], [109, 2.4], [127, 2.2], [156, 2.5], [160, 2.6], [172, 2.92], [184, 3.0], [188, 2.52], [195, 2.59]]}, {"at": "q = (1/2, 1/3, 1/3)", "percent_of_zone": 14.8, "modes_as_cm-1_and_gruneisen_parameter": [[69, 2.5], [70, 2.5], [73, 2.5], [112, 2.2], [125, 2.3], [127, 2.5], [130, 2.2], [139, 2.5], [181, 3.39], [189, 3.02], [190, 3.13], [209, 2.41]]}]}, "measured": ["Measured: density 18.42 g/cm³ (isoferroplatinum, calculated from X-ray cell).", "Measured: density 18.41 g/cm³ (isoferroplatinum, calculated from X-ray cell).", "Measured: volume 14.42 Å³/atom (diffraction)."], "ground_state": {"method": "r²SCAN", "program": "dft", "energy_above_hull_meV_per_atom": 0, "magnetic_order": "antiferromagnetic"}, "notes_on_the_results": {"notes": ["As a check, a set that samples the zone more coarsely (3 special wavevectors, in supercells of up to 16 atoms) gives a mean coefficient of 9.9 × 10⁻⁶/K and a mean Grüneisen parameter of 2.63. Both sets were chosen by the learned potential PET-OMat, which gives 12.8 × 10⁻⁶/K for the mean coefficient, on a structure that the potential relaxed and DFT didn't.", "In the coarser set of wavevectors, the Grüneisen parameters of the groups of modes differ by up to 0.02, and their mean frequencies by up to 1%.", "No mode at these wavevectors has a negative Grüneisen parameter.", "In DFT the crystal has no imaginary mode at the wavevectors that were calculated for these numbers, near the volume that zero-point motion gives it. The electrons are smeared by 0.25 eV, which can hide an instability that comes from states near the Fermi level. The crystal is stable throughout the zone in the learned potential PET-OMat, on a structure that the potential relaxed and DFT didn't.", "A separate calculation of its harmonic spectrum, by frozen waves, found no imaginary mode at its own wavevectors.", "The remaining notes are on the crystal's structure and ground state.", "Learned potentials relaxed some other structures of this formula and put them higher, and DFT didn't calculate them, so one may still be lower.", "In its magnetic order, a distortion strains the crystal by up to 0.8%, which is averaged out in the structure that is given."]}, "run_times": {"this_property": ["The learned potential PET-OMat, relaxation, and quasi-harmonic phonons in supercells (4-atom unit cell): 23 s on 4 vCPUs (AMD EPYC).", "r²SCAN single point, 50 runs (spin-polarised): from 16 s (8 atoms, 216 k-points) to 2.6 min (24 atoms, 84 k-points, 525 eV cutoff) on 16 vCPUs (AMD EPYC), summing to 57 min.", "Together these used 15 vCPU-hours."]}}